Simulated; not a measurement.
{"formula": "Fe13Ge2", "space_group": "P-1", "property": "Bader charges", "method": {"name": "r²SCAN, with Bader's analysis of the density", "program": "our DFT code", "known_error": "In our tests on over 100 crystals, our DFT code's and VASP's mean charges of an element differed by 0.01 e in the median, and by about 0.3 e at most, in perchlorates, where our DFT code's match a calculation with all the electrons."}, "notes": ["Sites are numbered by element in the order of the structure's list, and are given only where an element's atoms differ by 0.05 e or more.", "A Bader charge is not an oxidation state: in a salt it's usually smaller, and in an alloy it also counts how the atoms share the space.", "Our own script averages the atoms' charges, and gives any maximum of the density on a bond between two like atoms of a non-metal or metalloid to those atoms.", "Electrons between the atoms, as in an electride, count as an atom's unless the density has a maximum there.", "The remaining notes are on the crystal's structure and ground state.", "r²SCAN puts the magnetic metals Cr, Fe and Co too low in energy beside many of their compounds, so one that has been made can seem unstable, most of all where that element is among its competing phases.", "r²SCAN can give a metal moments that are too large, or that the real one lacks, and can choose the wrong order."], "structure": {"cell": {"a": 4.716, "b": 6.432, "c": 6.52, "alpha": 66.79, "beta": 81.51, "gamma": 82.41}, "sites": [["Fe", "1a", 0, 0, 0], ["Fe", "2i", 0.1336, 0.8041, 0.4659], ["Fe", "2i", 0.1978, 0.2038, 0.1991], ["Fe", "2i", 0.277, 0.606, 0.9281], ["Fe", "2i", 0.3349, 0.0043, 0.6662], ["Fe", "2i", 0.4066, 0.3996, 0.3988], ["Fe", "2i", 0.4562, 0.8035, 0.131], ["Ge", "2i", 0.0718, 0.3973, 0.7441]], "relaxed_in": "r²SCAN", "starting_structure": "a calculated one from the Alexandria database"}, "values": {"mean_charges_e": {"Fe": 0.06, "Ge": -0.41}, "charges_of_unlike_sites_e": {"Fe1": 0.03, "Fe2": 0.07, "Fe3": 0.09, "Fe4": 0.04, "Fe5": 0.08, "Fe6": 0.06, "Fe7": 0.06}, "mean_basin_volumes_Å3": {"Fe": 11.5, "Ge": 14.8}}, "ground_state": {"method": "r²SCAN", "program": "our DFT code", "energy_above_hull_meV_per_atom": 11, "magnetic_order": "ferromagnetic"}, "run_times": {"this_property": ["Our DFT code, r²SCAN single point with Bader charges (15 atoms, 528 k-points, spin-polarised): 3.4 min on 16 vCPUs (AMD EPYC)."]}}